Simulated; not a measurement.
{"title": "On amorphous HfO₂ with 6.7 F per nm², SiCl₄ hands one Cl to one Hf atom, and leaves with one of the surface's halogen atoms", "sort": "barrier of a ligand exchange", "process": "A model of a step in thermal atomic layer etching. Materials and reagents are varied systematically, so this pair needn't be a known or workable etch.", "equation": "F* + SiCl₄ → Cl* + SiFCl₃", "notation": "A star marks what is bound to the surface. Each gas is the one written molecule, though some would condense or form dimers, as those of Al and Ga do strongly.", "surface": "amorphous HfO₂ with 6.7 F per nm². The reacting atom is one of the top Hf atoms, chosen for its bonds to F. It starts with 5 F and 1 O as neighbours, of which 1 F is terminal. Only paths that hand the ligand to that atom were searched. A deeper search found a form 0.21 eV lower in r²SCAN+rVV10, from which no path was sought.", "series": [{"series": "On fluorides and fluorinated surfaces, SiCl₄ hands one Cl to a metal atom, and leaves with one of the surface's halogen atoms", "what_changes": "the surface", "here": "amorphous HfO₂ with 6.7 F per nm²"}, {"series": "On amorphous HfO₂ with 6.7 F per nm², a reagent hands one Cl to one Hf atom, and leaves with one of the surface's halogen atoms", "what_changes": "the reagent", "here": "SiCl₄"}, {"series": "On amorphous HfO₂ with 6.7 F per nm², MCl₄ hands one Cl to one Hf atom, and leaves with one of the surface's halogen atoms", "what_changes": "the central atom M", "here": "Si"}, {"series": "On amorphous HfO₂ with 6.7 F per nm², a compound of Si hands one Cl to one Hf atom, and leaves with one of the surface's halogen atoms", "what_changes": "the ligands that stay", "here": "SiCl₄"}, {"series": "On amorphous HfO₂ with 6.7 F per nm², SiL₄ hands one L to one Hf atom, and leaves with one of the surface's halogen atoms", "what_changes": "the ligand L", "here": "Cl"}], "method": {"slab": "The slab was cut from a glass that the learned potential PET-MAD-S 1.6 quenched from the melt, and that r²SCAN+rVV10 relaxed to zero stress. Its lower part is held, and carries three split water molecules. That potential placed the water, and annealed the slab, and r²SCAN+rVV10 then chose among several forms. The top's F atoms took the places of the hydroxyls from four split water molecules. For this record DFT relaxed all but the 49 held atoms of the slab's 97 (Hf₂₈H₆O₅₅F₈), in a periodic cell of 11.05 by 10.82 Å at 92° (1.19 nm²) that is 30 Å high.", "dft": "Plane-wave PAW DFT, with a cutoff of 570 eV (around which the plane waves fade out), the Γ point alone, Gaussian smearing of 0.02 eV and a dipole correction. Each gas is one molecule in a box, at the same cutoff. Structures were converged on r²SCAN+rVV10's own forces, to 0.03 eV/Å unless a doubt says otherwise, by our optimiser, in which a learned potential only chooses the next point. Each energy is then a single point with a search for lower electronic states, magnetic ones included. The values in HSE06-D3(BJ), rev-vdW-DF2, RPBE and ωB97M-V are such single points on r²SCAN+rVV10's structures, and not those methods' own minima or saddles. RPBE has no dispersion term, so can put a state that dispersion binds, as it does a large adsorbed molecule, far too high.", "search": "Paths were searched with the potential PET-MAD (PET-MAD-S 1.6, learned from r²SCAN without spin), with D3(BJ) added. From 44 choices of reacting atoms it relaxed 224 poses with the bonds half made, tried to climb from 33 of them to saddles, and drove the bonds from 20 other starts, and found 24 paths, repeats included. The choices were of these sorts: Si goes to a terminal F of the same Hf atom; Si goes to a bridging F of the same Hf atom; Si goes to a bridging F that isn't bonded to that Hf atom. 5 of the lowest paths were then tried in DFT. The record gives one that runs downhill from the gas if there is one, and otherwise the lowest, preferring those without side reactions. Each saddle has a negative curvature in DFT, and was followed down on both sides. A lower path, or another reaction altogether, may exist. Any barrier between the gas and the path's start wasn't searched for in DFT. Where a path's products lie above its saddle, it was ranked mostly by their energy in the potential. The potential also searched for deeper bound states, from about 30 starts in which the ligand had already passed. By the potential, none was deep enough for its rise to the products to exceed the path's largest. DFT relaxed the adsorbed complex from a given start, which came from a separate calculation of this gas's adsorption anywhere on this face.", "zero_point_terms": "They are harmonic, from the vibrations of 12 atoms at and around the reacting bonds, with all the others held.", "warnings": "The optimiser's points go through the program's interface for dynamics, which can warn of a trajectory's energy whenever the search jumps to an unrelated structure. A real change of electronic state at a given structure shows against its single point, and is then listed as a doubt."}, "known_errors": ["This sort missed our check against the temperatures at which chlorosilanes begin to exchange Cl for F on fluoride powders, which tests only an order. Over 14 cases, the path's highest point over the free reagent in r²SCAN+rVV10 put 16 of 22 like pairs (73%) in the measured order, where the mark was 75% and chance gives 50%. No other reagent or sort of surface was tested. Si(CH₃)₄, which doesn't react, lay above SiCl₄ on 5 of the 5 fluorides that have both values, where the mark was 5 of 6. No single step's measured barrier was found.", "A search with twice the effort and another seed led DFT to a highest saddle or a product over 0.1 eV lower in 8 of 28 repeated cases (by up to 1.19 eV), and to another sort of outcome in 3. On bare oxides alone, it found a lower one in 4 of 7. A finer k-mesh changed 14 cases' energies by 0.003 eV on average (0.4% of their mean size), and by at most 0.01.", "Molecules and crystals passed our check of the changes between like cases, against measured or tabulated enthalpies, which include the vibrations that these energies lack. r²SCAN+rVV10's mean errors, with their shares of the enthalpies' mean size, were 0.17 eV (5%) for 19 sublimations of halides, 0.10 eV (9%) for 13 gaseous dimers and adducts, 0.31 eV (33%) for 9 gas reactions that each exchange two to four F for Cl (half of it from InF₃ alone) and 0.33 eV (35%) for 4 reactions that form gaseous acetylacetonates. In the first two groups its values mostly lie above the enthalpies. On r²SCAN+rVV10's structures the four shares were 4, 8, 50 and 52% in HSE06-D3(BJ); 11, 10, 39 and 46% in rev-vdW-DF2; 43, 42, 41 and 53% in RPBE; 4, 5, 35 and 24% in ωB97M-V.", "Energies are electronic ones, extrapolated to no smearing, with no zero-point, thermal or entropy terms and no spin–orbit coupling. They hold for this slab and coverage, and the slab's size wasn't varied for this case."], "doubts": ["This is one patch of 1.2 nm² of one glass, whose sites differ from each other and from other patches'.", "Some of these results are doubtful; see the notes after them."], "reacting_bonds": {"site_and_mechanism": "Si goes to a terminal F of the same Hf atom", "bonds_to_form": ["Cl100–Hf55", "Si98–F97"], "bonds_to_break": ["Si98–Cl100"], "bonds_free_to_break_or_stay": ["F97–Hf55"]}, "outcome": "One saddle was found on the path.", "values": [{"quantity": "barrier", "definition": "The energy of the saddle less that of the adsorbed complex. The path itself starts 0.39 eV above the latter, and no barrier between those two was calculated.", "eV": {"r²SCAN+rVV10": 0.88, "HSE06-D3(BJ)": 1.05, "rev-vdW-DF2": 0.9, "RPBE": 0.73, "ωB97M-V": 0.95}, "agreement": "The slab's 4 methods with dispersion span 0.17 eV, or 19% of r²SCAN+rVV10's value.", "zero_point_term_to_add_eV": {"r²SCAN+rVV10": 0.01}}, {"quantity": "saddle's energy from the gas", "definition": "The energy of the saddle less that of the reactants apart. It's negative where the saddle lies below the gas's level.", "eV": {"r²SCAN+rVV10": 0.13, "HSE06-D3(BJ)": 0.12, "rev-vdW-DF2": 0.3, "RPBE": 1.06, "ωB97M-V": 0.12}, "agreement": "The slab's 4 methods with dispersion agree on the sign, and span 0.18 eV, or 138% of r²SCAN+rVV10's value. RPBE, without dispersion, has the same sign as r²SCAN+rVV10.", "zero_point_term_to_add_eV": {"r²SCAN+rVV10": 0.02}}, {"quantity": "reverse barrier", "definition": "The energy of the saddle less that of the path's end.", "eV": {"r²SCAN+rVV10": 0.76, "HSE06-D3(BJ)": 0.78, "rev-vdW-DF2": 0.68, "RPBE": 0.67, "ωB97M-V": 0.8}, "agreement": "The slab's 4 methods with dispersion span 0.12 eV, or 16% of r²SCAN+rVV10's value.", "zero_point_term_to_add_eV": {"r²SCAN+rVV10": -0.01}}, {"quantity": "largest rise", "definition": "Each method's own largest rise from one state to a later one, between the reactants and the products, among the states that it calculated. In r²SCAN+rVV10 it's from the adsorbed complex to the saddle.", "eV": {"r²SCAN+rVV10": 0.88, "HSE06-D3(BJ)": 1.05, "rev-vdW-DF2": 0.9, "RPBE": 1.06, "ωB97M-V": 0.95}, "agreement": "The slab's 4 methods with dispersion span 0.17 eV, or 19% of r²SCAN+rVV10's value.", "zero_point_term_to_add_eV": {"r²SCAN+rVV10": 0.01}}, {"quantity": "adsorption energy", "definition": "The energy of the adsorbed complex less that of the reactants apart. It's negative where the gas binds, before it reacts.", "eV": {"r²SCAN+rVV10": -0.76, "HSE06-D3(BJ)": -0.94, "rev-vdW-DF2": -0.6, "RPBE": 0.33, "ωB97M-V": -0.83}, "agreement": "The slab's 4 methods with dispersion agree on the sign, and span 0.34 eV, or 45% of r²SCAN+rVV10's value. RPBE, without dispersion, has the opposite sign to r²SCAN+rVV10.", "zero_point_term_to_add_eV": {"r²SCAN+rVV10": 0.01}}, {"quantity": "reaction energy", "definition": "The energy of the products apart less that of the reactants apart. It's negative where the step releases energy. The surface after was relaxed from this path's end, and may not be in its lowest form.", "eV": {"r²SCAN+rVV10": -0.3, "HSE06-D3(BJ)": -0.3, "rev-vdW-DF2": -0.22, "RPBE": -0.16, "ωB97M-V": -0.3}, "agreement": "The slab's 4 methods with dispersion agree on the sign, and span 0.08 eV, or 27% of r²SCAN+rVV10's value. RPBE, without dispersion, has the same sign as r²SCAN+rVV10.", "zero_point_term_to_add_eV": {"r²SCAN+rVV10": 0.01}}, {"quantity": "reaction energy before anything leaves", "definition": "The energy of the path's end less that of the reactants apart.", "eV": {"r²SCAN+rVV10": -0.63, "HSE06-D3(BJ)": -0.67, "rev-vdW-DF2": -0.38, "RPBE": 0.4, "ωB97M-V": -0.69}, "agreement": "The slab's 4 methods with dispersion agree on the sign, and span 0.31 eV, or 49% of r²SCAN+rVV10's value. RPBE, without dispersion, has the opposite sign to r²SCAN+rVV10.", "zero_point_term_to_add_eV": {"r²SCAN+rVV10": 0.03}}, {"quantity": "desorption energy of what leaves", "definition": "The energy of the products apart less that of the path's end. It includes the surface's relaxation afterwards, and no barrier to it was searched for.", "eV": {"r²SCAN+rVV10": 0.34, "HSE06-D3(BJ)": 0.37, "rev-vdW-DF2": 0.16, "RPBE": -0.56, "ωB97M-V": 0.39}, "agreement": "The slab's 4 methods with dispersion agree on the sign, and span 0.23 eV, or 68% of r²SCAN+rVV10's value. RPBE, without dispersion, has the opposite sign to r²SCAN+rVV10.", "zero_point_term_to_add_eV": {"r²SCAN+rVV10": -0.02}}, {"quantity": "reaction energy once the surface has settled", "definition": "The same equation's energy, with the surface after in the lowest form that a separate search found for the ligand on that atom. It was relaxed by DFT, at a cutoff of 570 eV throughout, and no path to it was calculated. This record's doubts don't cover that form. It counts from the lower form of the starting surface, and not from the path's own. Any moves count from a rebuilt surface, 0.21 eV below the prepared one in r²SCAN+rVV10, in which the Hf atom has 5 F and 1 O as neighbours. An O and an F beside that atom have traded sites.", "eV": {"r²SCAN+rVV10": -0.34, "rev-vdW-DF2": -0.3, "RPBE": -0.19, "HSE06-D3(BJ)": -0.4, "ωB97M-V": -0.34}, "agreement": "The slab's 4 methods with dispersion agree on the sign, and span 0.10 eV, or 29% of r²SCAN+rVV10's value. RPBE, without dispersion, has the same sign as r²SCAN+rVV10."}], "rate_constants": {"about": "log₁₀ of rates in s⁻¹ over one saddle at one site, by harmonic transition-state theory. Each takes its method's energies, and r²SCAN+rVV10's quantum vibrations of the atoms that the zero-point terms cover, with those under 50 cm⁻¹ raised to that. The spread is that of the methods with dispersion. It isn't the whole error, since tunnelling, other paths, anharmonic motion and the other atoms' entropy are left out. None is given where a barrier is too low for the theory, or from a molecule that the method binds by under 3kT. They haven't been checked against measurements, and aren't rates of growth or etching.", "tables": [{"of": "From the gas over the saddle. It's for a free site and an ideal gas at 1 Torr, and holds while adsorbed molecules mostly desorb again. None is given where they would mostly fill the site.", "rates": [{"celsius": 150, "log10_per_second": {"r²SCAN+rVV10": -1.9, "HSE06-D3(BJ)": -1.8, "rev-vdW-DF2": -4.0, "RPBE": -13.1, "ωB97M-V": -1.8}, "spread_in_decades": 2.2}, {"celsius": 250, "log10_per_second": {"r²SCAN+rVV10": -1.5, "HSE06-D3(BJ)": -1.4, "rev-vdW-DF2": -3.2, "RPBE": -10.5, "ωB97M-V": -1.4}, "spread_in_decades": 1.8}, {"celsius": 350, "log10_per_second": {"r²SCAN+rVV10": -1.1, "HSE06-D3(BJ)": -1.0, "rev-vdW-DF2": -2.6, "RPBE": -8.7, "ωB97M-V": -1.0}, "spread_in_decades": 1.6}]}, {"of": "From the adsorbed complex over the saddle. The molecule can desorb instead, so this doesn't rank gases by how readily they react.", "rates": [{"celsius": 150, "log10_per_second": {"r²SCAN+rVV10": 0.7, "HSE06-D3(BJ)": -1.3, "rev-vdW-DF2": 0.5, "RPBE": null, "ωB97M-V": 0.0}, "spread_in_decades": 2.0}, {"celsius": 250, "log10_per_second": {"r²SCAN+rVV10": 2.7, "HSE06-D3(BJ)": 1.1, "rev-vdW-DF2": 2.6, "RPBE": null, "ωB97M-V": 2.1}, "spread_in_decades": 1.6}, {"celsius": 350, "log10_per_second": {"r²SCAN+rVV10": 4.1, "HSE06-D3(BJ)": 2.7, "rev-vdW-DF2": 3.9, "RPBE": null, "ωB97M-V": 3.6}, "spread_in_decades": 1.4}]}, {"of": "Backwards from the path's end over the saddle. The molecule can desorb instead, so this doesn't rank gases by how readily they react.", "rates": [{"celsius": 150, "log10_per_second": {"r²SCAN+rVV10": 2.7, "HSE06-D3(BJ)": 2.4, "rev-vdW-DF2": 3.6, "RPBE": null, "ωB97M-V": 2.2}, "spread_in_decades": 1.4}, {"celsius": 250, "log10_per_second": {"r²SCAN+rVV10": 4.4, "HSE06-D3(BJ)": 4.2, "rev-vdW-DF2": 5.2, "RPBE": null, "ωB97M-V": 4.0}, "spread_in_decades": 1.2}, {"celsius": 350, "log10_per_second": {"r²SCAN+rVV10": 5.6, "HSE06-D3(BJ)": 5.4, "rev-vdW-DF2": null, "RPBE": null, "ωB97M-V": 5.2}}]}]}, "states": {"about": "All of these are r²SCAN+rVV10's, unless a key names another method. An atom's number is its place in the cell, and a bonded neighbour is any atom within about 1.3 times the sum of the covalent radii, which at a saddle can be a mere contact. Energies count from the surface before the step, with any arriving gas far away. An imaginary wavenumber is from DFT's curvature along a direction that the optimiser's model gave, so its size is a lower limit. A slab's gap and edges are those of the whole thin slab at its k-points, surface states and underside included, so they aren't the material's own. Where a molecule has no bound empty level, its LUMO is a state of its box. The dipole is the whole cell's, and is positive where its positive end is on top.", "in_order": [{"state": "the surface before the step", "is": "a minimum", "lengths_Å": {"F97–Hf55": 1.89}, "bonded_neighbours_Å": {"Hf55": "F97 1.89, F72 2.06, F96 2.09, F70 2.15, F94 2.16, O81 1.96", "F97": "Hf55 1.89"}, "bader_charges_e": {"Hf55": 2.81, "F97": -0.69}, "gap_eV": {"r²SCAN+rVV10": 4.34, "HSE06-D3(BJ)": 5.45}, "band_edges_from_the_vacuum_eV": {"r²SCAN+rVV10": {"highest_filled": -7.09, "lowest_empty": -2.74}, "HSE06-D3(BJ)": {"highest_filled": -7.78, "lowest_empty": -2.34}}, "dipole_e_Å": -0.4}, {"state": "the arriving gas", "is": "a molecule of SiCl₄", "lengths_Å": {"Si98–Cl100": 2.02}, "bonded_neighbours_Å": {"Si98": "Cl102 2.02, Cl99 2.02, Cl100 2.02, Cl101 2.02", "Cl100": "Si98 2.02"}, "bader_charges_e": {"Si98": 3.03, "Cl100": -0.76}, "homo_lumo_gap_eV": {"r²SCAN+rVV10": 7.08, "HSE06-D3(BJ)": 7.89}}, {"state": "the adsorbed complex", "is": "a minimum off the path, the lowest that was found with the gas whole, which may lie at another site", "energy_eV": -0.76, "lengths_Å": {"Si98–Cl100": 2.03, "Cl101–Hf73": 3.03, "Cl100–Hf73": 3.64}, "bonded_neighbours_Å": {"Hf73": "O59 1.95, O63 2.03, O76 2.11, O66 2.17, O67 2.48, F77 2.09, Cl101 3.03", "Si98": "Cl102 2.00, Cl99 2.01, Cl100 2.03, Cl101 2.06", "Cl100": "Si98 2.03", "Cl101": "Si98 2.06, Hf73 3.03"}, "bader_charges_e": {"Hf73": 2.7, "Si98": 3.02, "Cl100": -0.76, "Cl101": -0.76, "sum over the atoms from the gas": 0.03}, "gap_eV": {"r²SCAN+rVV10": 4.31, "HSE06-D3(BJ)": 5.37}, "dipole_e_Å": -0.14, "other_bonds_since_the_reactants": "Hf73–Cl101 formed"}, {"state": "the path's start", "is": "a minimum", "energy_eV": -0.37, "lengths_Å": {"Cl100–Hf55": 3.36, "Si98–F97": 3.39, "Si98–Cl100": 2.05, "F97–Hf55": 1.9}}, {"state": "the saddle", "is": "a saddle", "energy_eV": 0.13, "lengths_Å": {"Cl100–Hf55": 2.58, "Si98–F97": 1.74, "Si98–Cl100": 2.37, "F97–Hf55": 2.16}, "angles_deg": {"Si98–Cl100–Hf55": 90, "F97–Hf55–Cl100": 66, "Cl100–Si98–F97": 77, "Hf55–F97–Si98": 127}, "imaginary_wavenumber_per_cm": 49, "bonded_neighbours_Å": {"Hf55": "O81 1.93, F72 2.05, F96 2.08, F70 2.14, F94 2.15, F97 2.16, Cl100 2.58", "F97": "Si98 1.74, Hf55 2.16", "Si98": "F97 1.74, Cl99 2.04, Cl101 2.07, Cl102 2.07, Cl100 2.37", "Cl100": "Si98 2.37, Hf55 2.58"}, "bader_charges_e": {"Hf55": 2.79, "F97": -0.85, "Si98": 3.04, "Cl100": -0.69}, "gap_eV": {"r²SCAN+rVV10": 4.35, "HSE06-D3(BJ)": 5.45}, "dipole_e_Å": -0.68}, {"state": "the path's end", "is": "a minimum", "energy_eV": -0.63, "lengths_Å": {"Cl100–Hf55": 2.4, "Si98–F97": 1.6, "Si98–Cl100": 3.71, "F97–Hf55": 2.49}, "bonded_neighbours_Å": {"Hf55": "O81 1.98, F72 2.07, F96 2.08, F70 2.11, F94 2.15, F97 2.49, Cl100 2.40", "F97": "Si98 1.60, Hf55 2.49", "Si98": "F97 1.60, Cl102 2.00, Cl99 2.00, Cl101 2.02", "Cl100": "Hf55 2.40"}, "bader_charges_e": {"Hf55": 2.77, "F97": -0.88, "Si98": 3.14, "Cl100": -0.67}, "gap_eV": {"r²SCAN+rVV10": 4.35, "HSE06-D3(BJ)": 5.45}, "dipole_e_Å": -0.27}, {"state": "the surface after the step", "is": "a minimum", "lengths_Å": {"Cl100–Hf55": 2.35}, "bonded_neighbours_Å": {"Hf55": "O81 1.94, F72 2.06, F96 2.09, F70 2.14, F94 2.15, Cl100 2.35", "Cl100": "Hf55 2.35"}, "bader_charges_e": {"Hf55": 2.73, "Cl100": -0.63}, "gap_eV": {"r²SCAN+rVV10": 4.35, "HSE06-D3(BJ)": 5.45}, "band_edges_from_the_vacuum_eV": {"r²SCAN+rVV10": {"highest_filled": -7.21, "lowest_empty": -2.86}, "HSE06-D3(BJ)": {"highest_filled": -7.89, "lowest_empty": -2.44}}, "dipole_e_Å": -0.48}, {"state": "the leaving gas", "is": "a molecule of SiCl₃F", "lengths_Å": {"Si98–F97": 1.57}, "bonded_neighbours_Å": {"F97": "Si98 1.57", "Si98": "F97 1.57, Cl99 2.01, Cl102 2.01, Cl101 2.01"}, "bader_charges_e": {"F97": -0.86, "Si98": 3.14}, "homo_lumo_gap_eV": {"r²SCAN+rVV10": 7.46, "HSE06-D3(BJ)": 8.19}}]}, "structures": {"about": "Positions in Å of the reacting groups and the atoms that hold them, with the vacuum along +z. The minima and saddles are r²SCAN+rVV10's. The slab is periodic in its plane, so two bonded atoms may be printed a cell apart.", "the path's start": "Hf55 4.63 5.51 16.81; F70 6.77 5.56 16.91; F72 5.22 3.53 16.79; O81 3.32 5.16 15.40; F94 3.16 7.06 17.05; F96 5.46 7.08 15.69; F97 4.14 5.23 18.62; Si98 4.94 7.98 20.44; Cl99 5.71 6.34 21.33; Cl100 5.73 8.15 18.56; Cl101 2.94 7.88 20.33; Cl102 5.50 9.63 21.47", "the saddle": "Hf55 4.62 5.51 16.82; F70 6.75 5.43 16.80; F72 5.14 3.53 16.90; O81 3.39 5.23 15.36; F94 3.17 7.07 17.08; F96 5.49 7.12 15.83; F97 3.14 4.76 18.20; Si98 3.23 4.78 19.94; Cl99 4.04 2.92 20.13; Cl100 5.09 6.09 19.29; Cl101 1.16 4.74 19.94; Cl102 3.44 5.66 21.80", "the path's end": "Hf55 4.64 5.54 16.91; F70 6.73 5.33 16.71; F72 5.04 3.51 17.00; O81 3.36 5.22 15.43; F94 3.13 7.06 17.11; F96 5.50 7.12 15.88; F97 2.66 4.69 18.15; Si98 2.07 3.85 19.39; Cl99 3.43 2.50 19.97; Cl100 5.07 6.03 19.21; Cl101 0.37 2.99 18.74; Cl102 1.66 5.17 20.84"}, "notes_on_the_results": {"doubts": ["In the adsorbed complex, from which the barrier counts, the gas is bonded to Hf73 and not to the reacting site. It binds there by 0.76 eV in r²SCAN+rVV10, so much of that value may be its release, and not the reaction's own barrier."]}, "run_times": ["search for a molecule's low forms with the learned potential OrbMol-v2, 2 runs (5 atoms): 13 to 18 s each on 8 vCPUs (AMD EPYC).", "search for the step's paths with the learned potential PET-MAD and D3(BJ) (102 atoms): 5,650 s on 16 vCPUs (AMD EPYC).", "r²SCAN+rVV10 relaxation, with the learned potential PET-MAD choosing the steps, 15 runs (97 to 102 atoms): 52 to 169 s each on 16 vCPUs (AMD EPYC, AMD EPYC 9755, Intel Xeon).", "r²SCAN+rVV10 single point, with a search for lower electronic states, 18 runs (97 to 102 atoms): 105 to 315 s each on 16 vCPUs (AMD EPYC, AMD EPYC 9755, Intel Xeon).", "r²SCAN+rVV10 relaxation of a molecule in the DFT code, with the learned potential PET-MAD choosing the steps, 3 runs (5 atoms): 16 to 29 s each on 8 vCPUs (AMD EPYC).", "r²SCAN+rVV10 single point of a molecule in the DFT code, with a search for lower electronic states, 5 runs (5 atoms): 22 to 35 s each on 8 vCPUs (AMD EPYC).", "r²SCAN+rVV10 search for saddles and their ends in the DFT code, with the learned potential PET-MAD choosing the steps (102 atoms): 1,746 s on 16 vCPUs (Intel Xeon).", "rev-vdW-DF2 single point of a molecule in the DFT code, with a search for lower electronic states, 4 runs (5 atoms): 15 to 26 s each on 8 vCPUs (AMD EPYC).", "RPBE single point of a molecule in the DFT code, with a search for lower electronic states, 4 runs (5 atoms): 8 to 12 s each on 8 vCPUs (AMD EPYC).", "HSE06-D3(BJ) single point of a molecule in the DFT code, with a search for lower electronic states, 4 runs (5 atoms): 16 to 29 s each on 8 vCPUs (AMD EPYC).", "ωB97M-V single point of a molecule in the DFT code, with a search for lower electronic states, 4 runs (5 atoms): 55 to 99 s each on 8 vCPUs (AMD EPYC).", "rev-vdW-DF2 single point, with a search for lower electronic states, 4 runs (97 to 102 atoms): 85 to 135 s each on 16 vCPUs (AMD EPYC, AMD EPYC 9755).", "RPBE single point, with a search for lower electronic states, 4 runs (97 to 102 atoms): 62 to 113 s each on 16 vCPUs (AMD EPYC, AMD EPYC 9755).", "HSE06-D3(BJ) single point, with a search for lower electronic states, 4 runs (97 to 102 atoms): 20 to 27 s each on one H100.", "ωB97M-V single point, with a search for lower electronic states, 4 runs (97 to 102 atoms): 49 to 64 s each on one H100.", "rev-vdW-DF2 single points on 4 structures in the DFT code, with a search for lower electronic states (102 atoms): 283 s on 16 vCPUs (AMD EPYC).", "RPBE single points on 4 structures in the DFT code, with a search for lower electronic states (102 atoms): 315 s on 16 vCPUs (AMD EPYC).", "HSE06-D3(BJ) single points on 4 structures in the DFT code, with a search for lower electronic states (102 atoms): 80 s on one H200.", "ωB97M-V single points on 4 structures in the DFT code, with a search for lower electronic states (102 atoms): 207 s on one H200.", "r²SCAN+rVV10 force constants by finite differences in the DFT code, 6 runs (97 to 102 atoms): 514 to 1,680 s each on 16 vCPUs (AMD EPYC, AMD EPYC 9755, Intel Xeon).", "r²SCAN+rVV10 force constants by finite differences in the DFT code, 2 runs (5 atoms): 74 to 100 s each on 8 vCPUs (AMD EPYC).", "search for bound states with the learned potential PET-MAD and D3(BJ), 2 runs (102 atoms): 362 to 372 s each on 16 vCPUs (AMD EPYC, AMD EPYC 9755).", "search for low forms with the learned potential PET-MAD and D3(BJ), 2 runs (92 to 97 atoms): 934 to 3,118 s each on 16 vCPUs (AMD EPYC).", "search for low forms with the learned potential PET-MAD and D3(BJ), 2 runs (92 to 97 atoms): 1,340 to 1,864 s each on 32 vCPUs (AMD EPYC, Intel Xeon).", "r²SCAN+rVV10 relaxation of a molecule in the DFT code, with the learned potential OrbMol-v2 choosing the steps, 2 runs (5 atoms): 16 to 17 s each on 16 vCPUs (AMD EPYC)."]}